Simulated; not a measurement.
{"formula": "Cs2AgBiBr6", "space_group": "Fm-3m", "property": "the electronic and static permittivities, Born charges and optical vibrations at Γ", "method": {"name": "the dielectric response, starting from the crystal as relaxed in r²SCAN+rVV10", "program": "our DFT code", "run_in": "r²SCAN+rVV10", "as_run": ["Our DFT code calculated the response to a field by perturbation theory in r²SCAN, and the vibrations at Γ from displacements in r²SCAN+rVV10, for the relaxed crystal."], "by_quantity": ["birefringence: r²SCAN, of the electrons alone, at long wavelengths; in size", "electronic permittivity: r²SCAN", "refractive index: r²SCAN, of the electrons alone, at long wavelengths"], "in_general": "Perturbation theory gives the electronic permittivity and, except in most magnets, the Born charges. Where it can't take the ground state's functional, another stands in. Harmonic vibrations give the ions' part. Against measurements, r²SCAN's electronic permittivity was typically 5% off (HSE06's 2%), at worst 31% high or 66% low, and the top frequency 3%. Across 120 crystals, r²SCAN's static permittivity was typically 4% off below 20, and 21% above. Our DFT code gives the electrons' response and force constants. A repeat uses VASP. Our own scripts take slopes where runs give only forces or Berry phases, impose symmetry and sum rules, find the modes, and apply Gonze and Lee's formulas."}, "notes": ["Our DFT code calculated the response to a field by perturbation theory in r²SCAN, and the vibrations at Γ from displacements in r²SCAN+rVV10, for the relaxed crystal."], "caution": "Some of these results are doubtful; see the notes after them.", "structure": {"cell": {"a": 11.236}, "sites": [["Cs", "8c", 0.25, 0.25, 0.25], ["Ag", "4a", 0, 0, 0], ["Bi", "4b", 0.5, 0.5, 0.5], ["Br", "24e", 0.2472, 0, 0]], "relaxed_in": "r²SCAN+rVV10", "starting_structure": "a calculated one from the Materials Project"}, "values": {"electronic_permittivity": "4.6 (in r²SCAN)", "static_permittivity": 11.3, "refractive_index": "2.146 (in r²SCAN)", "birefringence": "0 (in r²SCAN)", "lowest_optical_vibration_at_Γ_in_cm⁻¹": -15, "highest_vibration_at_Γ_without_the_longitudinal_shift_in_cm⁻¹": 182, "highest_vibration_at_Γ_with_the_longitudinal_shift_in_cm⁻¹": 183}, "notes_on_the_results": {"notes": ["Electronic permittivity ε∞, with the ions held: 4.60. Well below the gap and above the vibrations, the mean gives a refractive index of 2.146.", "Born charges in e, as means over directions: Cs +1.32, Ag +1.73, Bi +4.82, Br −1.53 (principal values −3.06, −0.77 and −0.77).", "Static permittivity, with the ions free and the cell held: 11.3. Of the 6.74 that the ions add to the mean, 3.30 comes from the vibration at 55 cm⁻¹ (kinetic energy 67% Br and 19% Ag), 2.13 from that at 149 cm⁻¹ (73% Br and 25% Bi) and 1.32 from that at 38 cm⁻¹ (69% Cs, 12% Bi and 10% Ag). No mean frequency of the polar vibrations is given, since the lowest vibration came out imaginary.", "Optical vibrations at Γ, without the longitudinal shift, in cm⁻¹: 15i (×3), 38 (×3), 38* (×3), 46 (×3), 55* (×3), 71 (×3), 103* (×3), 141 (×2), 149* (×3), 182. Those marked * are infrared-active. The lowest one's kinetic energy is 100% Br, and the highest one's 100% Br. With the field that a long polar wave brings, the highest frequency in any direction is 183 cm⁻¹, and that vibration's kinetic energy is 68% Br and 27% Bi.", "The lowest frequency is too near zero to tell whether the crystal would distort, since for such a vibration a real one under 20 cm⁻¹ can't be told from an imaginary one."], "on_the_method": {"caveats": ["No mean frequency of the polar vibrations is given, since the lowest vibration came out imaginary.", "The lowest frequency is too near zero to tell whether the crystal would distort, since for such a vibration a real one under 20 cm⁻¹ can't be told from an imaginary one."]}}, "run_times": {"this_calculation": ["Our DFT code, r²SCAN+rVV10 finite-difference Γ-point phonons with their ground state (10 atoms, 4×4×4 k-mesh): 1.9 min on 16 vCPUs (Intel Xeon).", "Our DFT code, r²SCAN DFPT permittivity and Born charges with their ground state (10 atoms, 4×4×4 k-mesh, 4×4×4 k-mesh for the field's response in a reduced basis): 59 s on 16 vCPUs (Intel Xeon).", "Together these used 46 vCPU-minutes."]}}